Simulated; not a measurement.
{"formula": "GdCoGa5", "space_group": "P4/mmm", "property": "magnetic moments under pressure", "method": {"name": "r²SCAN, from cells of slightly less and more volume with the shape and atoms relaxed, at 0 K", "program": "dft", "known_error": "In our tests of r²SCAN on three strongly magnetic metals, the net moment's fall with pressure was within 12% of the measured one in two of them, but three times too small in YFe₂, and in 29 crystals whose d ln m/d ln V was 1 or more, another meta-GGA found no magnetic order in half, and typically differed by a factor of two in the rest."}, "notes": ["The remaining notes are on the crystal's structure and ground state.", "r²SCAN can choose the wrong magnetic order in a metal."], "values": {"log_moment_slope_with_log_volume": 0.06, "hydrostatic_bulk_modulus_GPa": 94.6}, "structure": {"cell": {"a": 4.2, "c": 6.785}, "sites": [["Gd", "1a", 0, 0, 0], ["Co", "1b", 0, 0, 0.5], ["Ga", "1c", 0.5, 0.5, 0], ["Ga", "4i", 0, 0.5, 0.3129]], "relaxed_in": "r²SCAN", "starting_structure": "a calculated one from the Open Quantum Materials Database"}, "ground_state": {"method": "r²SCAN", "program": "dft", "energy_above_hull_meV_per_atom": 0, "magnetic_order": "antiferromagnetic"}, "notes_on_the_results": {"notes": ["With 2% less and more volume (steps of 0.02 in ln V), and the shape and atoms relaxed, in the same magnetic order, the pressure changes by +1.98 and −1.80 GPa, which is a bulk modulus of 94.6 GPa. Each 1% of volume changes a by 0.34% and c by 0.32%.", "The integral of the spin density's size, which is 1.08 μB per atom, changes by −0.12% when squeezed and by +0.13% when stretched, so d ln m/d ln V is 0.06."]}, "run_times": {"this_property": ["r²SCAN relaxation in a fixed cell, 6 runs (14 atoms, 360 k-points, spin-polarised): from 23 s (1 step) to 45 s (3 steps) on 16 vCPUs (AMD EPYC), summing to 3.3 min."]}}